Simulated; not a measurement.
{"material": "amorphous C₆₆H₃₄ at 1.743 g/cm³", "nominal_atomic_percent": {"C": 66.0, "H": 34.0}, "how_its_cells_were_made": "Learned potentials (NEPs) cooled 6 melts of about 130 atoms (starting temperature 4000 K) at 35 to 140 K/ps, at the stated density. Of several coolings of each, the amorphous one of lowest energy was annealed by the learned potential PET-MAD. The amorphous ones were 6 from NEP89. VASP, in r²SCAN+rVV10 without spin, then relaxed each glass's atoms at 0 K. Springs hindered gas molecules from forming while it was hot. The density is an input. So fast a quench leaves far more dangling bonds than a real film has, and the composition may really crystallise or unmix.", "remarks": ["Some of these results are doubtful; see the notes after them."], "cell": "Number 5 of 6. One cell's values scatter about the glass's.", "atoms_in_the_cell": {"C": 85, "H": 44}, "structure": {"method": "A learned potential's quench, last relaxed in r²SCAN+rVV10 by our DFT code.", "cubic_cell_side_angstrom": 10.049, "positions_angstrom": {"C": [[6.28, 1.78, 2.45], [7.55, 6.22, 3.8], [1.17, 0.53, 5.24], [8.63, 9.39, 1.02], [4.55, 2.94, 7.15], [2.43, 8.11, 8.32], [5.95, 4.74, 2.49], [7.92, 0.34, 1.63], [4.16, 2.14, 1.41], [8.33, 0.93, 2.89], [7.67, 5.51, 8.63], [0.47, 7.72, 1.36], [2.45, 7.16, 5.74], [2.88, 6.31, 6.74], [6.16, 5.36, 6.22], [6.28, 8.92, 6.58], [1.84, 5.86, 1.7], [4.22, 4.38, 7.44], [9.7, 8.81, 1.76], [7.54, 9.11, 7.37], [0.98, 8.68, 3.83], [0.35, 3.28, 2.8], [0.32, 1.37, 4.38], [8.45, 5.34, 9.81], [8.23, 5.96, 7.41], [3.14, 3.1, 1.37], [5.73, 4.89, 9.99], [7.89, 5.01, 0.96], [2.57, 5.39, 4.02], [7.46, 5.97, 6.25], [8.02, 6.52, 5.04], [2.11, 6.61, 4.46], [6.62, 0.9, 1.33], [1.78, 0.31, 7.58], [1.46, 0.75, 8.92], [7.33, 1.85, 3.32], [9.75, 2.37, 8.06], [1.98, 9.92, 10.01], [2.3, 9.07, 7.28], [3.12, 4.86, 6.47], [4.55, 7.85, 2.76], [6.5, 5.28, 3.65], [5.07, 2.47, 2.4], [5.36, 2.24, 7.99], [2.65, 5.78, 9.13], [0.51, 1.69, 9.13], [5.58, 0.22, 6.54], [3.22, 4.41, 4.99], [6.29, 0.25, 9.0], [0.0, 9.35, 3.05], [1.53, 9.29, 4.98], [1.14, 0.99, 6.55], [7.32, 9.41, 8.78], [1.81, 8.49, 9.52], [5.82, 0.75, 0.24], [3.44, 4.1, 2.22], [9.47, 0.5, 3.52], [9.82, 2.38, 5.4], [5.55, 5.08, 7.46], [1.96, 6.18, 0.25], [1.27, 7.48, 0.2], [5.73, 0.91, 7.85], [9.4, 3.61, 4.99], [2.14, 4.1, 7.38], [9.64, 4.01, 3.65], [5.44, 7.74, 1.53], [3.5, 9.91, 0.35], [4.36, 1.14, 0.34], [2.57, 5.12, 2.62], [6.28, 5.18, 8.71], [2.72, 6.76, 8.07], [5.71, 4.96, 4.86], [4.61, 4.25, 4.44], [8.74, 9.25, 6.81], [1.04, 6.87, 2.29], [2.17, 8.52, 5.98], [1.31, 7.36, 3.57], [6.49, 4.85, 1.13], [9.67, 6.36, 7.32], [4.83, 9.08, 3.59], [8.21, 8.72, 9.78], [0.16, 1.98, 6.7], [4.74, 3.87, 2.94], [3.07, 4.43, 8.58], [1.12, 2.11, 3.29]], "H": [[8.02, 6.68, 2.93], [0.17, 6.15, 8.22], [3.5, 7.84, 2.46], [9.61, 9.48, 7.41], [5.57, 8.7, 1.05], [3.16, 3.65, 9.32], [4.14, 2.46, 6.27], [9.69, 3.45, 8.22], [0.5, 3.64, 1.79], [6.0, 0.85, 5.75], [6.51, 8.57, 5.58], [1.38, 1.41, 2.48], [2.67, 3.47, 4.92], [5.71, 2.75, 8.88], [9.29, 4.98, 3.35], [2.22, 3.02, 0.81], [0.11, 5.86, 6.48], [5.91, 9.23, 3.72], [4.51, 0.12, 6.32], [7.71, 7.78, 0.0], [8.97, 4.31, 5.7], [9.52, 5.47, 9.77], [5.65, 8.18, 7.07], [4.67, 4.74, 0.03], [8.7, 2.04, 8.18], [1.39, 0.05, 0.85], [0.2, 1.89, 0.11], [4.38, 8.99, 4.58], [3.54, 9.43, 1.32], [5.03, 7.05, 0.8], [4.0, 9.23, 9.71], [2.08, 2.43, 3.69], [8.88, 9.17, 5.73], [8.88, 7.17, 5.12], [2.17, 3.03, 7.18], [4.04, 1.64, 9.47], [6.43, 7.39, 1.8], [7.37, 2.45, 4.21], [9.77, 7.43, 7.13], [1.12, 4.45, 7.42], [8.53, 4.84, 1.8], [9.1, 8.39, 9.24], [4.44, 9.99, 3.13], [4.68, 6.96, 3.38]]}}, "density": {"method": "It's an input.", "g_per_cm3": 1.74}, "pressure": {"method": "The static pressure at that density, in r²SCAN+rVV10 by our DFT code.", "known_error": "It was within 1.5 GPa of VASP's in 19 films. It depends on the quench, and isn't a prediction of a deposited film's stress.", "gpa": 3.3}, "thermal_conductivity": {"method": "Calculated by the harmonic theory of Allen and Feldman, in r²SCAN+rVV10 without spin, by our plane-wave PAW DFT code. That relaxed the cell's atoms again at its volume, to 0.003 eV/Å, and found its force constants by perturbation theory, at 500 eV and the k-point (¼, ¼, ¼). They were interpolated to 4×4×4 wavevectors. The long-ranged forces of the Born charges are left out in this cell, where the filled and empty levels at that k-point, which may be a defect's, lie within 0.5 eV, and the levels there are smeared by 0.05 eV. A mode's diffusivity sums its couplings to the others by the heat flux, and we gave that sum's delta function a Gaussian's standard deviation of 2.6 meV, which is four spacings of the lower half of the modes. The modes have Bose–Einstein statistics, and the structure is frozen at every temperature. Anharmonicity, the long free paths of sound waves, any electrons' heat and a film's interfaces are left out.", "known_error": "It failed its check, and can read far too low. For 17 films of silicon nitride, silicon and carbon at room temperature, it gave a median 0.7 of the measured value, and 0.4 to 1.0 for eight in ten. It told them apart no better than one constant does. Hydrogenated silicon came out at a third of the measured value, and a bulk diamond-like carbon at under a tenth. Three carbon films read 0.8 to 1.5 at room temperature, and 0.4 to 0.9 at 100 K.", "at_300_k_w_per_m_k": 1.0, "along_x_y_and_z_at_300_k_w_per_m_k": [0.719, 0.793, 1.49], "by_temperature_w_per_m_k": {"100 K": 0.343, "150 K": 0.536, "200 K": 0.712, "250 K": 0.868, "300 K": 1.0, "400 K": 1.21, "500 K": 1.36, "600 K": 1.46}}, "notes_on_the_results": {"remarks": ["The cells together hold free molecules, which a real film might lose: 1 C3H8."]}, "run_times": ["r²SCAN+rVV10 relaxation, perturbation theory and Allen–Feldman sums in our DFT code (129 atoms): 577 s on 16 vCPUs (AMD EPYC)."]}